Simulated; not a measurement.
{"formula": "Na3AgS2", "space_group": "Ibam", "property": "lattice thermal conductivity", "of": {"temperature_K": 600}, "method": {"name": "the phonons' Boltzmann equation with three-phonon, four-phonon and isotope scattering, and wave-like tunnelling between branches, on forces from r²SCAN", "program": "The DFT code, phono3py 4.13 and FourPhonon 1.3, with our own scripts for the force constants", "known_error": "In our tests near 300 K, some in PBEsol, crystals that were too anharmonic for this method or had imaginary modes came out at 0.3 to 4 times the measured value."}, "notes": ["Wavevectors q are in the reciprocal axes of the conventional cell.", "The remaining notes are on the crystal's structure and ground state.", "r²SCAN puts Cu's and Ag's filled d levels too high, so such a compound's gap is typically 0.6 to 1.1 eV too narrow, and can close."], "caution": "Some of these results are doubtful; see the notes after them.", "values": {"conductivity_W_per_m_K": null}, "structure": {"cell": {"a": 6.4, "b": 12.566, "c": 6.876}, "sites": [["Na", "4a", 0, 0, 0.25], ["Na", "8g", 0, 0.2665, 0.25], ["Ag", "4d", 0.5, 0, 0], ["S", "8j", 0.2302, 0.1313, 0]], "relaxed_in": "r²SCAN", "starting_structure": "a measured one from the Crystallography Open Database"}, "ground_state": {"method": "r²SCAN", "program": "dft", "energy_above_hull_meV_per_atom": 0, "magnetic_order": "none"}, "notes_on_the_results": {"notes": ["The conductivity isn't settled, since in displacements as large as thermal motion's at 600 K the cubic forces are 38.0% of the harmonic ones, and we trust force constants of the lattice at rest only up to 30%. The fitted force constants give no imaginary phonon.", "Its phonons' widths are on average 9.6% of their frequencies, where we trust this perturbation theory only up to 8%. Without four-phonon scattering, whose calculated rates are unsure once they are so high, the mean width would be 5.2%. The solution itself came to 0.88 W/(m K), as a mean over directions. That and the figures below may be far off, and count as no values. In our tests, crystals that were too anharmonic mostly came out at 0.4 to 0.9 times their measured conductivities, but CuI at 4 times. The force constants were fitted to the forces in 118 randomly displaced supercells, with Born charges found by perturbation theory with r²SCAN.", "By direction, the solution came to 0.87 W/(m K) along a, 0.94 along b and 0.84 along c.", "The heat capacity is 1.77 MJ/(m³ K). In displacements as large as classical thermal motion's, the cubic forces are 38% of the harmonic ones. The strongest bonds set that figure, which says little of a loosely held atom. Over all the modes, most of which carry little heat, the phonons' widths are on average 9.6% of their frequencies, and would be 5.2% without four-phonon scattering. Four-phonon collisions make 27% of the scattering of those that carry the heat.", "Half of the heat is carried by phonons below 44 cm⁻¹, and nine tenths below 168, in a spectrum that reaches 339. Half is carried by free paths of over 6.2 nm, in modes that hold 1.1% of the heat capacity. Half is carried by phonons that are faster than 1.8 km/s, and half by those that live longer than 4.4 ps. These medians follow whichever modes still carry the heat, so more scattering can raise them.", "By frequency, in steps of 20 cm⁻¹ from zero, the shares of the heat are 23, 22, 19, 4, 7, 5, 4, 4, 4 and 3%, with 4% above 200. By branch, counted from the lowest at each wavevector, the first 6 carry 25, 14, 20, 6, 1 and 2%, and the other 30 together 32%.", "These are the 8 modes with the largest shares of the heat on this mesh of 810 wavevectors, each with its number of equivalent wavevectors, its frequency, speed and lifetime, and their joint share: branch 1 at q = (1/9, 0, 1/9), ×4, 17 cm⁻¹, 2.0 km/s, 60 ps, 4.8%; branch 1 at q = (0, 1/5, 1/9), ×4, 15 cm⁻¹, 1.9 km/s, 60 ps, 4.3%; branch 3 at q = (0, 1/5, 0), ×2, 22 cm⁻¹, 4.0 km/s, 22 ps, 3.9%; branch 1 at q = (1/9, 1/5, 1/9), ×8, 20 cm⁻¹, 2.0 km/s, 21 ps, 3.0%; branch 1 at q = (0, 0, 1/9), ×2, 11 cm⁻¹, 2.1 km/s, 56 ps, 2.7%; branch 1 at q = (0, 1/5, 0), ×2, 12 cm⁻¹, 2.2 km/s, 48 ps, 2.5%; branch 3 at q = (0, 1/5, 1/9), ×4, 30 cm⁻¹, 3.6 km/s, 9.3 ps, 2.2%; branch 2 at q = (0, 1/5, 0), ×2, 15 cm⁻¹, 2.7 km/s, 23 ps, 1.9%. The modes nearest Γ also stand for the longer waves that the mesh misses, so their shares, and those of the lowest frequencies, depend on the mesh. The four-phonon rates are sampled at random, so the lifetime and share of a mode that is scattered mostly that way can be far off.", "It would be 64% higher without four-phonon scattering, the same with one isotope of each element, and the same by relaxation times, which treat every collision as resisting the flow. The rise without four-phonon scattering is more than those collisions' share suggests, partly since it rests on modes with little other scattering, which are sampled coarsely. Tunnelling between modes gives 32% of it, or 0.29 W/(m K), which is left out of the shares of the heat above. Our own correction for the longest sound waves, which phono3py's mesh samples poorly, gives 7% of the conductivity. In grains of 100 nm, whose walls scatter every phonon, it is 0.77 W/(m K), or 88% as much. That includes 0.29 W/(m K) of tunnelling, which was calculated again with the walls' scattering added to the modes' widths. Of the heat in those grains, tunnelling aside, half is carried below 49 cm⁻¹ and nine tenths below 177, and the lowest three branches carry 50%. With tunnelling, the conductivity within such a grain is 0.79 W/(m K) along a, 0.79 along b and 0.74 along c. Tunnelling isn't calculated again for the mean values without four-phonon scattering and with one isotope of each element, but is held at 0.29 W/(m K).", "By the fitted force constants, the lowest optical mode at Γ is 31 cm⁻¹, moving the atoms mostly along c, with 97% of its kinetic energy on Ag; and the lowest mode of the waves that double the cell, at q = (1/2, 1/2, 0), is 20 cm⁻¹, moving the atoms mostly along c, with 89% of its kinetic energy on Ag. Under 40 cm⁻¹ the fit can be off by tens of cm⁻¹, and can hide a weak instability. A mode can be low because its atoms are heavy, so these shares needn't show which atom is held most loosely.", "At 600 K its phonons are strongly damped. Heat then also shifts their frequencies, which is left out, and can change the value by a third or more.", "A separate calculation of its harmonic spectrum, by frozen waves, found no imaginary mode at its own wavevectors.", "The remaining notes are on the crystal's structure and ground state.", "Learned potentials relaxed some other structures of this formula and put them higher, and DFT didn't calculate them, so one may still be lower."]}, "run_times": {"this_property": ["Drawing of randomly displaced supercells: 2 s on 4 vCPUs (AMD EPYC).", "r²SCAN single point, 112 runs: from 6 s (36 atoms, 12 k-points) to 22 s (60 atoms, 16 k-points) on 16 vCPUs (AMD EPYC), summing to 22 min.", "r²SCAN single point, 10 runs (36 atoms, 9 k-points): 19 to 24 s each on 4 vCPUs (AMD EPYC), summing to 3.6 min.", "r²SCAN DFPT permittivity and Born charges with their ground state (12 atoms, 72 k-points, further k-points of its own for the field's response): 13 s on 16 vCPUs (AMD EPYC).", "phono3py and FourPhonon, phonon Boltzmann transport with three-phonon scattering and randomly sampled four-phonon processes, after a fit of force constants to given forces (12 atoms, 810 three-phonon q-points): 4.5 min on 16 vCPUs (AMD EPYC).", "Together these used 7.5 vCPU-hours."]}}